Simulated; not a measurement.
{"formula": "Ba2SrSeO6", "space_group": "Fm-3m", "property": "point defect", "of": {"defect": "F on O's site"}, "method": {"name": "HSE06 supercell at one k-point, with the atoms held where r²SCAN left them after a search in PBEsol, and corrected for its size", "program": "VASP 6.6.1, with our DFT code for the band gap and the permittivities, and pydefect 0.10.1 for the correction"}, "notes": ["Charges from +1 to −1 were calculated, in a supercell of 60 atoms whose images lie 10.3 Å apart. There, at one mean-value k-point, away from Γ, VASP relaxed eight defect structures with PBEsol, and then, with r²SCAN, the best at each charge that the defect held. A relaxation stops, often at its first step in the second functional, once it is predicted to gain under 4 meV more in the first or 8 meV in the second, and that gain is counted. One that runs out of steps may have up to 50 meV left. The size correction (after Kumagai and Oba) uses a static permittivity of 16.8.", "Only the nearest neighbours are listed, so longer bonds may be left out.", "The remaining notes are on the crystal's structure and ground state.", "The gap in r²SCAN is typically 20 to 30% too narrow, by our tests."], "caution": "Some of these results are doubtful; see the notes after them.", "structure": {"cell": {"a": 8.379}, "sites": [["Ba", "8c", 0.25, 0.25, 0.25], ["Sr", "4a", 0, 0, 0], ["Se", "4b", 0.5, 0.5, 0.5], ["O", "24e", 0.2838, 0, 0]], "relaxed_in": "r²SCAN", "starting_structure": "a calculated one from the Materials Project"}, "values": {"host_band_gap_eV": 4.57, "stable_charges": [1, -1], "further_charges_may_be_stable": true, "transition_levels": [{"charges": "+1/-1", "above_valence_band_eV": 3.09, "below_conduction_band_eV": 1.48}]}, "ground_state": {"method": "r²SCAN", "program": "our DFT code", "energy_above_hull_meV_per_atom": 0, "magnetic_order": "none"}, "notes_on_the_results": {"notes": ["VASP then ran HSE06 on three of the defect's structures and on the perfect cell, with the atoms held. Those are the states that were stable in r²SCAN or might become so, and the hybrid hasn't tested any other charge. The valence-band top is the perfect cell's highest level, moved by r²SCAN's step from its k-point to the true top, and the gap of 4.6 eV is HSE06's by our DFT code.", "As the Fermi level rises through the gap, the defect's charge goes from +1 to −1. (+1/−1) lies 3.09 eV above the valence-band top and 1.48 eV below the conduction-band bottom. It takes more than one electron at once, but there the charge 0 lies 0.03 eV higher, so near that a negative U isn't shown.", "Counting from the valence-band top, the study from r²SCAN's energies, in the same gap, has (+1/0) at 2.98 eV; (0/−1) at 3.11 eV.", "At a charge of +1, it has 1 Se at 2.14 Å, 1 Sr at 2.31 Å, 3 O at 2.61 Å and 4 Ba at 3.00 to 3.03 Å, where O had 1 Se at 1.81 Å, 1 Sr at 2.38 Å, 3 O at 2.56 Å and 4 Ba at 2.98 Å. At a charge of −1, it has 1 Sr at 2.22 Å, 1 Se at 2.43 Å and 2 Ba at 2.64 Å, where O had 1 Se at 1.81 Å and 1 Sr at 2.38 Å, and lies 0.7 Å off the site.", "HSE06 often makes so wide a gap too narrow, by a few tenths of an eV or, in the widest, by over 2 eV, so levels may lie further from one edge or both than is given, and one just inside the true gap may be missed."], "on_the_method": {"known_error": "Twenty donors' levels were 0.13 eV from measured ones on average, but the eight deeper than 0.1 eV were 0.3 off and the worst 1.2."}}, "run_times": {"this_property": ["Our DFT code, r²SCAN single point (10 atoms, 4×4×4 k-mesh): 4 s on 4 vCPUs (AMD EPYC 9R45).", "Our DFT code, HSE06 single point with band energies (10 atoms, 4×4×4 k-mesh, bands at 1 k-point): 20 s on 16 vCPUs (Intel Xeon).", "Our DFT code, r²SCAN single point with band energies (10 atoms, 5×5×5 k-mesh, bands at 4 k-points): 9 s on 4 vCPUs (Intel Xeon).", "Our DFT code, r²SCAN DFPT Γ-point phonons, permittivity and Born charges with their ground state (10 atoms, 4×4×4 k-mesh, further k-points of its own for the field's response): 54 s on 4 vCPUs (Intel Xeon Platinum 8488C).", "pydefect, finite-size charge corrections, 9 runs: 1 to 2 s each on 4 vCPUs (AMD EPYC), summing to 14 s.", "Its runs, timed or not, include those on the perfect crystal, and the semilocal search for the defect's structures."]}}